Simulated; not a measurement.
{"material": "amorphous Hf₅₉Ta₂₈Al₁₃ oxide", "family": "amorphous high-κ oxides", "design": {"base": "Hf", "second": "Ta", "second_percent": 28, "third": "Al", "third_percent": 13, "fourth": null, "fourth_percent": 0, "nitrogen": 0}, "nominal_atomic_percent": {"Al": 4.23, "Hf": 19.19, "O": 67.48, "Ta": 9.11}, "method": "One cell of this glass, which learned potentials quenched from the melt and DFT then relaxed. One cell's values scatter about the glass's. Springs kept the hot anions from pairing. So fast a quench leaves more disorder than a real glass has, and the composition may really crystallise or unmix. VASP then calculated the cells in r²SCAN+rVV10 at one k-point, without spin. A cell counts as relaxed if no force is over 0.15 eV/Å. A learned potential proposes how the ions follow a strain or a field, and directions in which it slides are pinned. That can leave one cell's modulus a fifth too high. The moduli are Voigt's averages, an upper bound. Neighbours are counted within 1.32 times the cation's usual distance to its three nearest anions, and their means are over the cations. The mean bond length averages each kind of bond's median. The formation energy is from the elements' crystals and molecules, whose runs had their own cutoff and k-meshes, with no correction. The electrons' responses are plain r²SCAN's. The spectrum is of independent electrons on a finer mesh, with the empty bands raised by HSE06's shift. Tauc's line is fitted where α is 30,000 to 200,000 per cm, and no gap is given where it ends well below the cells' lowest transitions. The index is at 633 nm, from ε∞ in a finite field, with that spectrum's dispersion.", "check_against_measurements": {"summary": "Against measurements on dense films and bulk glasses of oxides and oxynitrides, this method's mean error, and its root-mean-square error in a change, were: density 1% low and 5% (45 cases); Young's modulus 18% low and 21% (29 cases); index 1% high and 3% (34 cases); dielectric constant κ 3% low and 37% (76 cases); Tauc gap 13% low and 23% (31 cases, and 1 with no value). Over amorphous materials of all sorts, they were 1% high and 2% for 50 bond lengths, and 1% high and 13% for 53 coordination numbers. No formation energy or thermal conductivity was compared.", "properties": {"density": {"bar": "met", "least_change_taken_as_resolved": "12%"}, "Young's modulus": {"bar": "missed, with an error in a change of 21% (23% among films), against a bar of 11% and 64% for predicting no change", "least_change_taken_as_resolved": "26%"}, "refractive index": {"bar": "missed, with an error in a change of 4.1% among films, against a bar of 3.5% and 19% for predicting no change", "least_change_taken_as_resolved": "7%"}, "dielectric constant κ": {"bar": "missed, with an error in a change of 37% (45% among films), against a bar of 15% and 90% for predicting no change", "least_change_taken_as_resolved": "57%"}, "Tauc gap": {"bar": "missed, with an error in a change of 23%, against a bar of 9% and 39% for predicting no change", "least_change_taken_as_resolved": "26%"}, "mean bond length": {"bar": "missed, with an error in a change of 2.7% among films, against a bar of 2% and 22% for predicting no change", "least_change_taken_as_resolved": "4%"}, "mean coordination number": {"bar": "missed, with an error in a change of 13% (15% among films), against a bar of 10% and 69% for predicting no change", "least_change_taken_as_resolved": "17%"}}}, "atoms_in_the_cell": {"Al": 5, "Hf": 19, "O": 68, "Ta": 9}, "density_g_per_cm3": 8.202, "youngs_modulus_gpa": 129.838, "mean_coordination": 5.909, "mean_bond_length_angstrom": 2.046, "formation_energy_ev_per_atom": -3.446, "static_dielectric_constant": 16.368, "refractive_index": 2.048, "tauc_gap_ev": 4.955, "bulk_modulus_gpa": 108.471, "shear_modulus_gpa": 49.918, "electronic_dielectric_constant": 4.063, "hse06_gap_between_levels_at_gamma_ev": 4.791, "failures": [], "structure_from_the_learned_potential": {"cubic_cell_side_angstrom": 10.841, "positions_angstrom": {"Al": [[8.935, 6.235, 8.069], [2.068, 1.823, 2.89], [7.647, 2.06, 0.16], [6.849, 5.952, 6.497], [0.768, 4.73, 8.892]], "Hf": [[6.858, 9.066, 6.512], [9.054, 4.553, 4.92], [4.836, 0.51, 0.481], [1.34, 3.71, 5.639], [0.415, 6.97, 4.271], [2.035, 9.965, 9.884], [7.356, 3.006, 7.578], [3.943, 4.744, 7.598], [6.588, 6.241, 3.024], [9.346, 5.077, 1.616], [4.374, 1.034, 7.795], [3.311, 5.142, 3.74], [4.215, 0.152, 3.959], [4.738, 3.505, 1.22], [7.314, 9.905, 3.349], [1.204, 7.317, 7.378], [4.031, 8.465, 1.853], [3.958, 7.992, 5.354], [9.152, 1.225, 5.286]], "O": [[8.935, 8.722, 10.466], [0.594, 9.674, 0.486], [6.83, 0.33, 10.606], [5.526, 7.223, 1.304], [1.77, 4.737, 7.463], [5.002, 6.0, 9.1], [4.655, 6.732, 3.728], [3.204, 4.719, 1.596], [4.947, 9.424, 7.444], [2.19, 3.283, 3.836], [8.009, 4.187, 3.0], [2.384, 6.734, 4.903], [6.189, 1.443, 7.311], [10.771, 3.189, 9.195], [5.515, 10.227, 2.301], [0.996, 1.2, 10.069], [7.936, 7.34, 7.105], [0.314, 4.177, 0.892], [5.568, 1.571, 4.294], [8.785, 9.677, 2.046], [3.303, 6.964, 7.351], [5.946, 4.521, 7.12], [0.056, 5.207, 5.526], [4.408, 2.274, 10.625], [1.414, 5.629, 2.966], [1.768, 0.173, 7.955], [7.412, 2.838, 9.462], [5.496, 9.578, 4.927], [10.753, 7.775, 6.007], [3.309, 10.039, 0.87], [3.405, 9.074, 3.634], [10.701, 0.016, 5.706], [3.367, 8.352, 9.803], [8.924, 3.226, 0.814], [10.296, 2.855, 4.726], [3.963, 0.051, 9.503], [0.66, 1.685, 1.882], [10.607, 6.694, 0.922], [1.942, 5.351, 10.023], [8.133, 1.185, 3.405], [10.628, 6.131, 8.428], [9.243, 1.927, 7.252], [2.482, 7.412, 1.264], [3.622, 0.616, 5.966], [7.549, 9.966, 8.122], [1.14, 2.051, 6.683], [10.004, 10.704, 8.669], [3.759, 2.874, 8.056], [3.731, 1.535, 2.27], [3.454, 4.443, 5.631], [8.492, 4.856, 6.979], [6.175, 8.137, 9.695], [6.442, 2.2, 1.564], [9.662, 5.91, 3.444], [1.083, 8.615, 8.755], [2.261, 9.05, 6.107], [0.156, 8.455, 2.996], [7.242, 7.977, 3.605], [5.343, 4.156, 3.173], [7.717, 2.89, 5.299], [2.077, 0.509, 4.082], [7.816, 6.298, 1.28], [5.605, 7.252, 6.397], [7.243, 5.642, 4.847], [8.015, 10.248, 5.281], [9.206, 1.051, 10.773], [5.931, 4.7, 0.304], [8.005, 5.938, 9.514]], "Ta": [[6.842, 2.631, 3.503], [4.616, 7.904, 8.598], [1.639, 5.791, 0.996], [8.403, 10.294, 9.71], [6.504, 6.386, 10.521], [0.135, 1.405, 8.252], [10.193, 8.646, 1.308], [1.711, 10.813, 5.954], [10.676, 2.327, 0.379]]}}, "structure_relaxed_by_dft": {"cubic_cell_side_angstrom": 10.812, "positions_angstrom": {"Al": [[8.897, 6.203, 8.066], [2.021, 1.823, 2.903], [7.611, 2.039, 0.098], [6.85, 5.92, 6.402], [0.762, 4.731, 8.894]], "Hf": [[6.836, 9.006, 6.417], [9.065, 4.516, 4.897], [4.809, 0.539, 0.444], [1.326, 3.723, 5.671], [0.36, 6.998, 4.235], [2.025, 9.968, 9.881], [7.291, 3.002, 7.551], [3.96, 4.752, 7.624], [6.613, 6.556, 3.078], [9.309, 5.029, 1.602], [4.335, 1.031, 7.736], [3.251, 5.142, 3.786], [4.147, 0.082, 3.871], [4.72, 3.487, 1.299], [7.23, 10.157, 3.315], [1.272, 7.184, 7.265], [3.924, 8.514, 1.633], [3.974, 7.97, 5.305], [9.104, 1.209, 5.306]], "O": [[8.853, 8.582, 10.372], [0.49, 9.597, 0.401], [6.795, 0.32, 10.517], [5.544, 7.326, 1.29], [1.77, 4.838, 7.459], [4.97, 6.002, 9.139], [4.647, 6.655, 3.715], [3.224, 4.764, 1.657], [4.937, 9.356, 7.44], [2.144, 3.28, 3.861], [8.249, 3.909, 2.995], [2.328, 6.717, 4.948], [6.14, 1.434, 7.219], [10.771, 3.172, 9.16], [5.425, 10.133, 2.164], [0.975, 1.156, 9.996], [7.926, 7.29, 7.059], [0.308, 4.154, 0.919], [5.906, 1.079, 4.027], [8.603, 9.662, 1.925], [3.397, 6.943, 7.338], [5.92, 4.542, 7.081], [0.049, 5.254, 5.532], [4.293, 2.313, 10.657], [1.358, 5.605, 3.0], [1.835, 0.146, 7.934], [7.22, 2.852, 9.432], [5.382, 9.537, 4.926], [10.772, 7.838, 5.98], [3.132, 10.232, 0.91], [3.391, 9.008, 3.517], [10.662, 0.123, 6.007], [3.604, 8.392, 10.168], [8.88, 3.247, 0.664], [10.306, 2.848, 4.851], [3.979, 0.039, 9.456], [0.663, 1.692, 1.831], [10.536, 6.65, 0.923], [1.954, 5.313, 10.029], [8.33, 1.19, 3.376], [10.6, 6.136, 8.403], [9.163, 1.921, 7.32], [2.311, 7.436, 1.32], [3.616, 0.697, 5.865], [7.536, 9.934, 8.03], [1.221, 2.1, 6.762], [10.032, 10.526, 8.659], [3.762, 2.877, 8.064], [3.73, 1.596, 2.367], [3.435, 4.431, 5.656], [8.456, 4.827, 6.941], [6.244, 8.069, 9.554], [6.457, 2.171, 1.529], [9.567, 5.926, 3.442], [1.471, 8.453, 8.712], [2.325, 9.047, 6.053], [0.02, 8.487, 2.981], [7.267, 8.176, 3.789], [5.336, 3.891, 3.302], [7.66, 2.833, 5.302], [1.974, 0.476, 4.059], [7.791, 6.315, 1.355], [5.643, 7.215, 6.228], [7.219, 5.553, 4.732], [7.969, 10.282, 5.277], [9.164, 1.053, 10.629], [5.895, 4.735, 0.414], [8.007, 5.852, 9.533]], "Ta": [[6.843, 2.636, 3.483], [4.558, 7.924, 8.675], [1.607, 5.759, 1.028], [8.369, 10.199, 9.636], [6.51, 6.377, 10.529], [0.088, 1.33, 8.18], [10.055, 8.607, 1.269], [1.735, 10.793, 5.952], [10.63, 2.315, 0.316]]}}, "run_times": ["melt and quench on the learned potential PET-MAD-S 1.6 (with VASP's single points, to correct its pressure), 6 runs (96 to 102 atoms): 4,846 to 7,751 s each on 4 vCPUs (AMD EPYC, Intel Xeon).", "r²SCAN+rVV10 relaxation in VASP, 6 runs (96 to 102 atoms): 255 to 2,541 s each on 16 vCPUs (AMD EPYC, Intel Xeon).", "r²SCAN response to a field in VASP, 4 runs (96 to 102 atoms): 1,152 to 2,354 s each on 16 vCPUs (AMD EPYC, Intel Xeon).", "r²SCAN+rVV10 force constants in VASP, 4 runs (96 to 102 atoms): 695 to 922 s each on 16 vCPUs (AMD EPYC, Intel Xeon).", "r²SCAN+rVV10 elastic constants in VASP, 6 runs (96 to 102 atoms): 805 to 2,781 s each on 16 vCPUs (AMD EPYC, Intel Xeon).", "HSE06 levels in VASP, 4 runs (96 to 102 atoms): 169 to 204 s each on 16 vCPUs (AMD EPYC, Intel Xeon).", "r²SCAN optical spectrum in VASP, 4 runs (96 to 102 atoms): 571 to 942 s each on 16 vCPUs (AMD EPYC, Intel Xeon)."]}